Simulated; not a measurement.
{"material": "Ge/AlP₀.₈₇₅Sb₀.₁₂₅ on GaAs(110)", "family": "junctions between semiconductors of different families", "design": {"substrate": "GaAs", "face": "110", "first": "Ge", "second": "AlP0.875Sb0.125"}, "junction": "Ge/AlP₀.₈₇₅Sb₀.₁₂₅ on GaAs(110)", "substrate": "GaAs", "face": "110", "method": "VASP. Each layer is strained to the substrate's lattice and relaxed in r²SCAN+rVV10. Its band edges are HSE06's, plus the shift that spin–orbit coupling gives the valence edge in r²SCAN. A superlattice of the two, relaxed in r²SCAN, lines them up. An alloy's conduction edge is the centre of its lowest unfolded valley. Its valence edge comes from the centre of its cell's three top levels, split again by the standard three-band formula, with its parents' calculated splitting under this strain and the cell's own strength of spin–orbit coupling.", "check_against_measurements": {"summary": "Against 14 measured junctions between families, the barrier for holes missed by 0.38 eV on average and by up to 0.75. Ten have germanium or its tin alloy as one side, six of them from one laboratory, and all ten steps came out too large in size. Only two join a III–V to a II–VI, and both came out about 0.2 eV too small. The other two, with silicon and copper chloride, came out 0.6 eV too small, and silicon-rich layers were left out of these rules after that was seen. Ten were measured on (001), where the offset depends on the interface's make-up, and all were calculated on (110). Barriers for electrons missed by 0.34 on average, their changes were no better than predicting none, and the gaps weren't scored.", "properties": {"barrier for holes": {"bar": "missed, with values 0.38 eV off on average against a bar of 0.34, though its error in a change is 0.17 where predicting no change has 0.49", "least_change_taken_as_resolved": "0.65 eV"}}, "failed": {"barrier for electrons": "an error in a change of 0.34 eV, against a bar of 0.17 and 0.33 for predicting no change"}}, "limits": "The atoms are at rest and the interfaces abrupt. Each layer is taken as coherent and uniform, whether or not it could be grown so. This method's gaps are mostly too small, by up to about 0.3 eV in cubic III–V compounds, 0.5 in cubic II–VI ones and 0.9 in ZnO, so it can close a narrow gap that is really open. Real interfaces between families mix and dope each other, which is left out. Against the centre of the top levels in cells of 256 atoms, in r²SCAN without spin–orbit coupling, an alloy's valence edge was mostly within 0.04 eV, but up to 0.12 too low in alloys of very unlike anions, whose highest, partly localised level lay up to 0.18 above it. The small cell also mixes the valleys, so the conduction edge can lie 0.3 eV above the cell's lowest level, and is then uncertain by about 0.1.", "definition": "A barrier is the step in energy that a carrier meets in passing from the first layer into the second, as the mean of the superlattice's two interfaces. For electrons it is the second layer's conduction edge less the first's, and for holes the first layer's valence edge less the second's.", "barriers_eV": {"HSE06": {"electrons": -0.236, "holes": 1.163}, "HSE06 with spin–orbit coupling": {"electrons": -0.236, "holes": 1.208}}, "alignment_as_calculated": "of type II, with electrons in the second layer and holes in the first, whose edges lie 0.47 eV apart (within the method's error of touching), though its smaller barrier is near enough to zero for the method's error to change the type", "first_layer": {"material": "Ge", "cell": "four atoms", "unstrained_a_by_Vegards_law_A": 5.65, "mean_strain_in_plane_percent": 0.02, "strain_along_growth_axis_percent": 0.04, "mean_tensile_stress_in_plane_GPa": -0.0, "mean_bond_lengths_A": {"Ge–Ge": 2.447}, "band_gap_eV": {"HSE06": 0.806, "HSE06 with spin–orbit coupling": 0.711}, "HSE06_valleys_above_conduction_edge_eV": {"L": [0.0, 0.0, -0.0, -0.0], "Γ": [0.08], "Δ": [0.24, 0.24, 0.24], "X": [0.44, 0.44, 0.44]}, "r2SCAN_splitting_of_top_two_valence_bands_eV": 0.002, "structure_before_relaxing": {"cell_A": [[3.996, 0.0, 0.0], [0.0, 5.651, 0.0], [0.0, 0.0, 3.995]], "symbols": ["Ge", "Ge", "Ge", "Ge"], "positions_A": [[0.0, 0.0, 0.999], [0.0, 1.413, 2.996], [1.998, 2.826, 2.996], [1.998, 4.238, 0.999]]}, "structure_after_relaxing": {"cell_A": [[3.996, 0.0, 0.0], [0.0, 5.651, 0.0], [0.0, 0.0, 3.997]], "symbols": ["Ge", "Ge", "Ge", "Ge"], "positions_A": [[0.0, 0.0, 0.999], [-0.0, 1.413, 2.998], [1.998, 2.826, 2.998], [1.998, 4.238, 0.999]]}}, "second_layer": {"material": "AlP0.875Sb0.125", "cell": "one special quasirandom structure of 32 atoms", "unstrained_a_by_Vegards_law_A": 5.551, "mean_strain_in_plane_percent": 1.8, "strain_along_growth_axis_percent": -1.08, "mean_tensile_stress_in_plane_GPa": 3.3, "mean_bond_lengths_A": {"Al–P": 2.402, "Al–Sb": 2.595}, "band_gap_eV": {"HSE06": 1.733, "HSE06 with spin–orbit coupling": 1.683}, "HSE06_valleys_above_conduction_edge_eV": {"X": [0.02, 0.0, 0.04], "Δ": [0.15, 0.16, 0.17], "L": [0.93, 0.88, 1.19, 1.15], "Γ": [1.31]}, "splitting_of_top_two_valence_bands_from_its_parents_under_this_strain_eV": 0.166, "small_cells_own_highest_level_above_the_valence_edge_eV": 0.095, "structure_before_relaxing": {"cell_A": [[7.992, 0.0, 0.0], [0.0, 11.302, 0.0], [0.0, 0.0, 7.767]], "symbols": ["Al", "P", "Al", "P", "Al", "P", "Al", "P", "Al", "P", "Al", "P", "Al", "P", "Al", "P", "Al", "P", "Al", "P", "Al", "Sb", "Al", "P", "Al", "P", "Al", "P", "Al", "P", "Al", "Sb"], "positions_A": [[0.0, 0.0, 0.971], [0.0, 1.413, 2.912], [1.998, 2.826, 2.912], [1.998, 4.238, 0.971], [0.0, 0.0, 4.854], [0.0, 1.413, 6.796], [1.998, 2.826, 6.796], [1.998, 4.238, 4.854], [0.0, 5.651, 0.971], [0.0, 7.064, 2.912], [1.998, 8.476, 2.912], [1.998, 9.889, 0.971], [0.0, 5.651, 4.854], [0.0, 7.064, 6.796], [1.998, 8.476, 6.796], [1.998, 9.889, 4.854], [3.996, 0.0, 0.971], [3.996, 1.413, 2.912], [5.994, 2.826, 2.912], [5.994, 4.238, 0.971], [3.996, 0.0, 4.854], [3.996, 1.413, 6.796], [5.994, 2.826, 6.796], [5.994, 4.238, 4.854], [3.996, 5.651, 0.971], [3.996, 7.064, 2.912], [5.994, 8.476, 2.912], [5.994, 9.889, 0.971], [3.996, 5.651, 4.854], [3.996, 7.064, 6.796], [5.994, 8.476, 6.796], [5.994, 9.889, 4.854]]}, "structure_after_relaxing": {"cell_A": [[7.992, 0.0, 0.0], [0.0, 11.302, 0.0], [0.0, 0.0, 7.765]], "symbols": ["Al", "P", "Al", "P", "Al", "P", "Al", "P", "Al", "P", "Al", "P", "Al", "P", "Al", "P", "Al", "P", "Al", "P", "Al", "Sb", "Al", "P", "Al", "P", "Al", "P", "Al", "P", "Al", "Sb"], "positions_A": [[0.01, -0.011, 0.982], [0.024, 1.463, 2.887], [1.992, 2.85, 2.887], [1.977, 4.293, 0.998], [0.133, 0.114, 4.852], [0.029, 1.464, 6.825], [1.871, 2.968, 6.814], [1.977, 4.288, 4.826], [0.02, 5.641, 0.992], [0.024, 7.036, 2.892], [1.973, 8.432, 2.903], [1.976, 9.86, 0.992], [0.002, 5.667, 4.832], [0.023, 7.035, 6.816], [1.996, 8.458, 6.804], [1.957, 9.854, 4.832], [3.998, -0.136, 1.098], [3.972, 1.463, 2.87], [6.002, 2.824, 2.911], [6.017, 4.285, 0.995], [3.839, -0.012, 4.703], [3.984, 1.46, 6.815], [6.135, 2.938, 6.792], [6.018, 4.288, 4.826], [3.976, 5.615, 0.973], [3.971, 7.033, 2.893], [6.012, 8.313, 2.792], [6.022, 9.853, 0.998], [3.996, 5.641, 4.854], [3.971, 7.033, 6.817], [5.992, 8.341, 6.93], [6.013, 9.877, 4.843]]}}, "superlattice_before_relaxing": {"cell_A": [[7.992, 0.0, 0.0], [0.0, 11.302, 0.0], [0.0, 0.0, 31.518]], "symbols": ["Ge", "Ge", "Ge", "Ge", "Ge", "Ge", "Ge", "Ge", "Ge", "Ge", "Ge", "Ge", "Ge", "Ge", "Ge", "Ge", "Ge", "Ge", "Ge", "Ge", "Ge", "Ge", "Ge", "Ge", "Ge", "Ge", "Ge", "Ge", "Ge", "Ge", "Ge", "Ge", "Ge", "Ge", "Ge", "Ge", "Ge", "Ge", "Ge", "Ge", "Ge", "Ge", "Ge", "Ge", "Ge", "Ge", "Ge", "Ge", "Ge", "Ge", "Ge", "Ge", "Ge", "Ge", "Ge", "Ge", "Ge", "Ge", "Ge", "Ge", "Ge", "Ge", "Ge", "Ge", "Al", "P", "Al", "P", "Al", "P", "Al", "P", "Al", "P", "Al", "P", "Al", "P", "Al", "P", "Al", "P", "Al", "P", "Al", "Sb", "Al", "P", "Al", "P", "Al", "P", "Al", "P", "Al", "Sb", "Al", "P", "Al", "P", "Al", "P", "Al", "P", "Al", "P", "Al", "P", "Al", "P", "Al", "P", "Al", "P", "Al", "P", "Al", "Sb", "Al", "P", "Al", "P", "Al", "P", "Al", "P", "Al", "Sb"], "positions_A": [[0.0, 0.0, 0.999], [0.0, 1.413, 2.998], [1.998, 2.826, 2.998], [1.998, 4.238, 0.999], [0.0, 0.0, 4.996], [0.0, 1.413, 6.994], [1.998, 2.826, 6.994], [1.998, 4.238, 4.996], [0.0, 0.0, 8.993], [0.0, 1.413, 10.991], [1.998, 2.826, 10.991], [1.998, 4.238, 8.993], [0.0, 0.0, 12.99], [0.0, 1.413, 14.988], [1.998, 2.826, 14.988], [1.998, 4.238, 12.99], [0.0, 5.651, 0.999], [0.0, 7.064, 2.998], [1.998, 8.477, 2.998], [1.998, 9.889, 0.999], [0.0, 5.651, 4.996], [0.0, 7.064, 6.994], [1.998, 8.477, 6.994], [1.998, 9.889, 4.996], [0.0, 5.651, 8.993], [0.0, 7.064, 10.991], [1.998, 8.477, 10.991], [1.998, 9.889, 8.993], [0.0, 5.651, 12.99], [0.0, 7.064, 14.988], [1.998, 8.477, 14.988], [1.998, 9.889, 12.99], [3.996, 0.0, 0.999], [3.996, 1.413, 2.998], [5.994, 2.826, 2.998], [5.994, 4.238, 0.999], [3.996, 0.0, 4.996], [3.996, 1.413, 6.994], [5.994, 2.826, 6.994], [5.994, 4.238, 4.996], [3.996, 0.0, 8.993], [3.996, 1.413, 10.991], [5.994, 2.826, 10.991], [5.994, 4.238, 8.993], [3.996, 0.0, 12.99], [3.996, 1.413, 14.988], [5.994, 2.826, 14.988], [5.994, 4.238, 12.99], [3.996, 5.651, 0.999], [3.996, 7.064, 2.998], [5.994, 8.477, 2.998], [5.994, 9.889, 0.999], [3.996, 5.651, 4.996], [3.996, 7.064, 6.994], [5.994, 8.477, 6.994], [5.994, 9.889, 4.996], [3.996, 5.651, 8.993], [3.996, 7.064, 10.991], [5.994, 8.477, 10.991], [5.994, 9.889, 8.993], [3.996, 5.651, 12.99], [3.996, 7.064, 14.988], [5.994, 8.477, 14.988], [5.994, 9.889, 12.99], [0.01, 11.291, 16.969], [0.024, 1.463, 18.875], [1.992, 2.85, 18.875], [1.977, 4.293, 16.985], [0.133, 0.114, 20.839], [0.029, 1.464, 22.812], [1.871, 2.968, 22.801], [1.977, 4.288, 20.814], [0.02, 5.641, 16.979], [0.024, 7.036, 18.88], [1.973, 8.432, 18.891], [1.976, 9.86, 16.98], [0.002, 5.667, 20.82], [0.023, 7.035, 22.803], [1.996, 8.458, 22.792], [1.957, 9.854, 20.819], [3.998, 11.166, 17.085], [3.972, 1.463, 18.857], [6.002, 2.824, 18.898], [6.017, 4.285, 16.983], [3.839, 11.29, 20.69], [3.984, 1.46, 22.803], [6.135, 2.938, 22.78], [6.018, 4.288, 20.814], [3.976, 5.615, 16.96], [3.971, 7.033, 18.881], [6.012, 8.313, 18.78], [6.022, 9.853, 16.986], [3.996, 5.641, 20.841], [3.971, 7.033, 22.804], [5.992, 8.341, 22.917], [6.013, 9.877, 20.831], [0.01, 11.291, 24.735], [0.024, 1.463, 26.64], [1.992, 2.85, 26.64], [1.977, 4.293, 24.75], [0.133, 0.114, 28.605], [0.029, 1.464, 30.578], [1.871, 2.968, 30.567], [1.977, 4.288, 28.579], [0.02, 5.641, 24.744], [0.024, 7.036, 26.645], [1.973, 8.432, 26.656], [1.976, 9.86, 24.745], [0.002, 5.667, 28.585], [0.023, 7.035, 30.568], [1.996, 8.458, 30.557], [1.957, 9.854, 28.584], [3.998, 11.166, 24.85], [3.972, 1.463, 26.622], [6.002, 2.824, 26.663], [6.017, 4.285, 24.748], [3.839, 11.29, 28.455], [3.984, 1.46, 30.568], [6.135, 2.938, 30.545], [6.018, 4.288, 28.579], [3.976, 5.615, 24.725], [3.971, 7.033, 26.646], [6.012, 8.313, 26.545], [6.022, 9.853, 24.751], [3.996, 5.641, 28.607], [3.971, 7.033, 30.57], [5.992, 8.341, 30.683], [6.013, 9.877, 28.596]]}, "superlattice_after_relaxing": {"cell_A": [[7.992, 0.0, 0.0], [0.0, 11.302, 0.0], [0.0, 0.0, 31.518]], "symbols": ["Ge", "Ge", "Ge", "Ge", "Ge", "Ge", "Ge", "Ge", "Ge", "Ge", "Ge", "Ge", "Ge", "Ge", "Ge", "Ge", "Ge", "Ge", "Ge", "Ge", "Ge", "Ge", "Ge", "Ge", "Ge", "Ge", "Ge", "Ge", "Ge", "Ge", "Ge", "Ge", "Ge", "Ge", "Ge", "Ge", "Ge", "Ge", "Ge", "Ge", "Ge", "Ge", "Ge", "Ge", "Ge", "Ge", "Ge", "Ge", "Ge", "Ge", "Ge", "Ge", "Ge", "Ge", "Ge", "Ge", "Ge", "Ge", "Ge", "Ge", "Ge", "Ge", "Ge", "Ge", "Al", "P", "Al", "P", "Al", "P", "Al", "P", "Al", "P", "Al", "P", "Al", "P", "Al", "P", "Al", "P", "Al", "P", "Al", "Sb", "Al", "P", "Al", "P", "Al", "P", "Al", "P", "Al", "Sb", "Al", "P", "Al", "P", "Al", "P", "Al", "P", "Al", "P", "Al", "P", "Al", "P", "Al", "P", "Al", "P", "Al", "P", "Al", "Sb", "Al", "P", "Al", "P", "Al", "P", "Al", "P", "Al", "Sb"], "positions_A": [[0.005, 0.05, 0.981], [-0.003, 1.511, 2.969], [2.0, 2.92, 3.005], [1.964, 4.315, 1.0], [-0.0, 0.101, 4.989], [0.002, 1.511, 6.997], [2.0, 2.925, 7.028], [2.004, 4.319, 5.016], [0.0, 0.096, 9.002], [0.001, 1.508, 11.004], [1.998, 2.924, 11.029], [1.997, 4.337, 9.027], [-0.001, 0.113, 13.012], [-0.005, 1.425, 15.077], [1.999, 2.846, 14.994], [1.998, 4.338, 13.035], [0.009, 5.755, 1.065], [-0.004, 7.191, 3.041], [1.988, 8.589, 3.025], [1.981, 9.88, 0.953], [0.003, 5.728, 5.002], [0.002, 7.152, 7.001], [1.998, 8.573, 7.019], [2.004, 9.996, 5.025], [0.002, 5.749, 9.006], [0.001, 7.155, 11.005], [1.997, 8.571, 11.037], [1.997, 9.98, 9.029], [0.003, 5.763, 13.012], [-0.008, 7.092, 15.061], [1.996, 8.519, 15.014], [1.998, 9.994, 13.04], [3.999, -0.064, 1.152], [4.002, 1.5, 3.029], [5.994, 2.938, 2.984], [6.028, 4.311, 0.949], [3.997, 0.115, 5.041], [3.995, 1.514, 7.033], [5.993, 2.924, 7.022], [5.99, 4.322, 5.008], [3.997, 0.092, 9.016], [3.994, 1.51, 11.002], [5.994, 2.924, 11.035], [5.996, 4.336, 9.027], [3.996, 0.112, 12.996], [4.0, 1.425, 15.046], [5.993, 2.862, 15.013], [5.994, 4.343, 13.043], [3.986, 5.692, 1.006], [4.002, 7.182, 2.977], [6.005, 8.601, 3.076], [6.018, 9.869, 1.007], [3.996, 5.747, 4.977], [3.996, 7.155, 6.992], [5.996, 8.569, 7.035], [5.989, 9.999, 5.061], [3.995, 5.748, 9.0], [3.995, 7.155, 11.004], [5.995, 8.567, 11.025], [5.995, 9.98, 9.03], [3.994, 5.764, 13.017], [4.002, 7.093, 15.07], [5.994, 8.532, 14.967], [5.994, 9.998, 13.008], [0.001, 11.2, 17.03], [0.027, 1.385, 18.915], [1.993, 2.763, 18.872], [1.999, 4.179, 16.959], [0.135, 0.024, 20.85], [0.028, 1.379, 22.809], [1.871, 2.879, 22.772], [1.974, 4.215, 20.797], [0.006, 5.518, 16.973], [0.025, 6.939, 18.863], [1.983, 8.337, 18.874], [2.0, 9.832, 17.01], [0.001, 5.594, 20.816], [0.022, 6.957, 22.794], [1.997, 8.372, 22.769], [1.954, 9.764, 20.799], [3.996, 11.201, 16.98], [3.968, 1.389, 18.842], [5.997, 2.72, 18.917], [5.99, 4.169, 17.008], [3.837, 11.191, 20.655], [3.985, 1.369, 22.771], [6.135, 2.851, 22.755], [6.02, 4.213, 20.804], [3.987, 5.533, 16.996], [3.967, 6.94, 18.909], [6.0, 8.208, 18.711], [5.992, 9.818, 16.959], [3.996, 5.556, 20.855], [3.972, 6.955, 22.801], [5.992, 8.263, 22.878], [6.017, 9.784, 20.767], [0.009, 11.203, 24.717], [0.022, 1.375, 26.615], [1.991, 2.755, 26.593], [1.977, 4.208, 24.715], [0.135, 0.008, 28.565], [0.035, 1.399, 30.503], [1.851, 2.922, 30.511], [1.978, 4.2, 28.51], [0.018, 5.556, 24.727], [0.022, 6.956, 26.628], [1.976, 8.343, 26.607], [1.977, 9.778, 24.71], [0.003, 5.565, 28.556], [0.025, 6.968, 30.526], [1.997, 8.384, 30.489], [1.958, 9.766, 28.518], [3.997, 11.082, 24.829], [3.973, 1.372, 26.613], [6.001, 2.732, 26.613], [6.015, 4.2, 24.713], [3.836, 11.195, 28.453], [3.979, 1.428, 30.545], [6.156, 2.871, 30.467], [6.016, 4.201, 28.504], [3.977, 5.53, 24.709], [3.972, 6.95, 26.625], [6.009, 8.234, 26.514], [6.021, 9.77, 24.716], [3.995, 5.538, 28.569], [3.969, 6.963, 30.51], [5.991, 8.245, 30.665], [6.01, 9.788, 28.576]]}, "run_times": ["r²SCAN+rVV10 relaxation of a strained layer in VASP, 2 runs (4 to 32 atoms): 121 to 1,217 s each on 16 vCPUs (AMD EPYC, Intel Xeon).", "r²SCAN and HSE06 levels of a strained layer in VASP, 2 runs (4 to 32 atoms): 413 to 624 s each on 16 vCPUs (AMD EPYC).", "r²SCAN levels of a strained layer, without and with spin–orbit coupling, in VASP, 2 runs (4 to 32 atoms): 45 to 298 s each on 16 vCPUs (AMD EPYC, Intel Xeon).", "r²SCAN relaxation of the superlattice in VASP (128 atoms): 2,844 s on 60 vCPUs (AMD EPYC)."]}